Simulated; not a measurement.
{"formula": "In5Sn2Bi4", "space_group": "P2/m", "property": "orbital make-up of the electronic states", "method": {"name": "r²SCAN+rVV10, with Löwdin's projections of the states", "program": "our DFT code", "known_error": "In our tests on 61 crystals, our DFT code and VASP agreed within 0.05 eV on a centre and 1 point on a share nine times in ten, but another choice of orbitals often changes a share by 10 to 60% of itself, and typically moves a centre by 0.1 eV, or by 0.3 for an early metal's d and 0.7 for a metal's p."}, "notes": ["Our DFT code projects the states on free atoms' orbitals, made orthogonal by Löwdin's method, and our own script averages over energy, so counts and shares are approximate.", "A shell's centre is the mean energy of the middle 80% of its filled states, over all its element's atoms, and its marks are the means around their 10% and 90% points. Its count includes its share of the bonds, so a formally empty shell has one too.", "Energies are from the Fermi level, and states are counted down to −17 eV. A shell may have gaps between its marks, so its centre is a mean and needn't be a level. Weight in a distant band can pull a mark far out, and the centre too.", "Densities of states are of both spins, and are converged to about 5%, except beside narrow peaks and in dips. Those at the Fermi level are averaged over about 0.1 eV, so beside a steep edge they take in its tail.", "The rest of the states lies in shells that aren't named, such as most elements' outer s, or in no orbital, as between the atoms.", "These states are calculated without spin–orbit coupling, which would split Bi 6p, In 5p and Sn 5p."], "caution": "The crystal's structure or ground state is in some doubt; see the notes after the results.", "values": {"filled_shells": {"In 5s": {"electrons_per_atom": 1.3, "centre_eV": -5.0, "lower_mark_eV": -8.2, "upper_mark_eV": -1.4}, "In 5p": {"electrons_per_atom": 1.7, "centre_eV": null, "lower_mark_eV": null, "upper_mark_eV": -0.6}, "Sn 5s": {"electrons_per_atom": 1.5, "centre_eV": -6.96, "lower_mark_eV": -9.1, "upper_mark_eV": -2.8}, "Sn 5p": {"electrons_per_atom": 2.5, "centre_eV": -2.58, "lower_mark_eV": -6.9, "upper_mark_eV": -0.6}, "Bi 6s": {"electrons_per_atom": 1.8, "centre_eV": -10.73, "lower_mark_eV": -12.6, "upper_mark_eV": -4.8}, "Bi 6p": {"electrons_per_atom": 3.0, "centre_eV": -2.82, "lower_mark_eV": -6.9, "upper_mark_eV": -0.6}}, "states_at_the_fermi_level_per_eV_per_atom": 0.38, "mean_states_per_eV_per_atom_in_ranges_from_the_fermi_level": {"−1.5 to 0 eV": 0.51, "−0.3 to 0 eV": 0.37, "0 to 0.3 eV": 0.41, "0 to 1.5 eV": 0.47}, "shares_at_the_fermi_level_percent": {"Bi 6p": 36, "In 5p": 28, "Sn 5p": 16, "In 5s": 11, "Sn 5s": 4, "Bi 6s": 3, "the rest": 2}, "states_at_the_fermi_level_per_eV_per_atom_of_its_element": {"In 5s": 0.09, "In 5p": 0.24, "Sn 5s": 0.075, "Sn 5p": 0.33, "Bi 6s": 0.028, "Bi 6p": 0.37}}, "structure": {"cell": {"a": 8.941, "b": 3.288, "c": 11.227, "beta": 93.04}, "sites": [["In", "1a", 0, 0, 0], ["In", "2m", 0.094, 0, 0.2553], ["In", "2m", 0.3719, 0, 0.7781], ["Sn", "2m", 0.3903, 0, 0.3913], ["Bi", "2n", 0.1372, 0.5, 0.5988], ["Bi", "2n", 0.3209, 0.5, 0.0111]], "relaxed_in": "r²SCAN+rVV10", "starting_structure": "a calculated one from the Alexandria database"}, "ground_state": {"method": "r²SCAN+rVV10", "program": "our DFT code", "energy_above_hull_meV_per_atom": 112, "magnetic_order": "none"}, "notes_on_the_results": {"notes": ["Part of In 5p lies far down, among the s bands, which pull its lower mark down to −10.4 eV, and can pull its centre too, which comes out at −3.62 eV, so neither is given as a value.", "Within 1.5 eV of the Fermi level the density of states, per eV and atom and averaged over about 0.1 eV, is highest (0.60) at the lower end of that range. Within 1.5 eV of the Fermi level it is lowest (0.35) at −0.10 eV.", "The remaining notes are on the crystal's structure and ground state.", "The crystal's relaxation moved far from the starting structure."]}, "run_times": {"this_property": ["Our DFT code, r²SCAN+rVV10 single point with density of states (11 atoms, 176 k-points, 960-point k-mesh for the density of states): 88 s on 16 vCPUs (Intel Xeon)."]}}